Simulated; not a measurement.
{"series": "Loss of a proton from Ag(I) with 1 × oxalate, at a net charge of q", "what_changes": "the net charge q, by protons", "about": "These values are gathered from the members' own records, and the series may have further members that aren't given here. A pair of members is compared in the methods that have both. The methods disagree on it if two put it in opposite orders, each by more than any stated margin, and it's otherwise too close to tell if one is within that margin. Signs are counted likewise. A percentage is null where the mean size is within the margin. Agreement between methods doesn't show that they're right.", "quantities": [{"quantity": "pKa, with 12 outer waters", "methods_and_checks": ["Single points in def2-TZVPD and SMD water, with any CCSD(T) in a local approximation (DLPNO) and near its basis limit, on B3LYP-D4's structures and vibrations of the lowest forms that a learned potential proposed, at 25 °C. Any CCSD(T) has ωB97M-V's outer waters. All methods share their arrangements, which scatter by about 6 kJ/mol a solute, so small differences between members may be chance. Against 183 pKa values of complexes and oxoacids that were measured, or follow from measured constants, ωB97M-V's values with 12 outer waters were 1.6 powers of ten off on average (26% of their mean size), with a mean error of −0.3. The other methods' average misses were: PBE0-D3(BJ) 2.2, r²SCAN-D4 2.6, CCSD(T) 2.1 (on 81). Between like-charged cases that differ only in the ion or the ligand, the 1548 changes were off by 55% of their measured mean size, and 90% of the 1221 of a power of ten or more had the right sign. Within one oxidation state, the 563 changes were off by 80% of their measured mean size, and 85% of the 362 of a power of ten or more had the right sign. The check of ωB97M-V, whose marks were 2 powers of ten, 50% and 85%, was missed. "], "members": [{"member": "q = 0", "note": "[Ag(C₂HO₄)(H₂O)₂] ⇌ [Ag(C₂O₄)(H₂O)₂]⁻ + H⁺.", "ωB97M-V": 2.2, "PBE0-D3(BJ)": 1.5, "r²SCAN-D4": 1.6, "CCSD(T)": 3.2}, {"member": "q = −1", "note": "[Ag(C₂O₄)(H₂O)₂]⁻ ⇌ [Ag(C₂O₄)(OH)]²⁻ + H₂O + H⁺.", "ωB97M-V": 11.0, "PBE0-D3(BJ)": 8.0, "r²SCAN-D4": 6.9, "CCSD(T)": 9.4}], "agreement": {"margin": 0.5, "all methods": {"on_each_member's_sign": {"agree": 2, "disagree": 0}, "on_each_pair's_order": {"agree": 1, "disagree": 0}}, "PBE0-D3(BJ) against ωB97M-V": {"on_each_member's_sign": {"agree": 2, "disagree": 0}, "on_each_pair's_order": {"agree": 1, "disagree": 0}, "mean_difference": -1.85, "mean_absolute_difference_as_percent_of_the_mean_size": 28.0, "mean_absolute_difference_in_changes_between_members_as_percent_of_their_mean_size": 26.1}, "r²SCAN-D4 against ωB97M-V": {"on_each_member's_sign": {"agree": 2, "disagree": 0}, "on_each_pair's_order": {"agree": 1, "disagree": 0}, "mean_difference": -2.35, "mean_absolute_difference_as_percent_of_the_mean_size": 35.6, "mean_absolute_difference_in_changes_between_members_as_percent_of_their_mean_size": 39.8}, "CCSD(T) against ωB97M-V": {"on_each_member's_sign": {"agree": 2, "disagree": 0}, "on_each_pair's_order": {"agree": 1, "disagree": 0}, "mean_difference": -0.3, "mean_absolute_difference_as_percent_of_the_mean_size": 19.7, "mean_absolute_difference_in_changes_between_members_as_percent_of_their_mean_size": 29.5}}}, {"quantity": "pKa, with no outer waters", "methods_and_checks": ["Single points in def2-TZVPD and SMD water, with any CCSD(T) in a local approximation (DLPNO) and near its basis limit, on B3LYP-D4's structures and vibrations of the lowest forms that a learned potential proposed, at 25 °C. Each species' form was chosen by ωB97M-V, allowing for outer waters, and so needn't be its lowest without them, or in another method. Against 184 pKa values of complexes and oxoacids that were measured, or follow from measured constants, ωB97M-V's values with no outer waters were 3.7 powers of ten off on average (61% of their mean size), with a mean error of −1.6. The other methods' average misses were: PBE0-D3(BJ) 3.7, r²SCAN-D4 3.6, LC-ωPBE-D3(BJ) 3.8, CCSD(T) 4.3 (on 98). Between like-charged cases that differ only in the ion or the ligand, the 1583 changes were off by 91% of their measured mean size, and 87% of the 1256 of a power of ten or more had the right sign. Within one oxidation state, the 564 changes were off by 118% of their measured mean size, and 85% of the 363 of a power of ten or more had the right sign. The check of ωB97M-V, whose marks were 2 powers of ten, 50% and 85%, was missed. "], "members": [{"member": "q = 0", "note": "[Ag(C₂HO₄)(H₂O)₂] ⇌ [Ag(C₂O₄)(H₂O)₂]⁻ + H⁺.", "ωB97M-V": 2.8, "PBE0-D3(BJ)": 6.2, "r²SCAN-D4": 4.8, "LC-ωPBE-D3(BJ)": 5.3, "CCSD(T)": 5.5}, {"member": "q = −1", "note": "[Ag(C₂O₄)(H₂O)₂]⁻ ⇌ [Ag(C₂O₄)(OH)]²⁻ + H₂O + H⁺.", "ωB97M-V": 11.8, "PBE0-D3(BJ)": 12.3, "r²SCAN-D4": 10.5, "LC-ωPBE-D3(BJ)": 13.6, "CCSD(T)": 11.9}], "agreement": {"margin": 0.5, "all methods": {"on_each_member's_sign": {"agree": 2, "disagree": 0}, "on_each_pair's_order": {"agree": 1, "disagree": 0}}, "PBE0-D3(BJ) against ωB97M-V": {"on_each_member's_sign": {"agree": 2, "disagree": 0}, "on_each_pair's_order": {"agree": 1, "disagree": 0}, "mean_difference": 1.95, "mean_absolute_difference_as_percent_of_the_mean_size": 26.7, "mean_absolute_difference_in_changes_between_members_as_percent_of_their_mean_size": 32.2}, "r²SCAN-D4 against ωB97M-V": {"on_each_member's_sign": {"agree": 2, "disagree": 0}, "on_each_pair's_order": {"agree": 1, "disagree": 0}, "mean_difference": 0.35, "mean_absolute_difference_as_percent_of_the_mean_size": 22.6, "mean_absolute_difference_in_changes_between_members_as_percent_of_their_mean_size": 36.7}, "LC-ωPBE-D3(BJ) against ωB97M-V": {"on_each_member's_sign": {"agree": 2, "disagree": 0}, "on_each_pair's_order": {"agree": 1, "disagree": 0}, "mean_difference": 2.15, "mean_absolute_difference_as_percent_of_the_mean_size": 29.5, "mean_absolute_difference_in_changes_between_members_as_percent_of_their_mean_size": 7.8}, "CCSD(T) against ωB97M-V": {"on_each_member's_sign": {"agree": 2, "disagree": 0}, "on_each_pair's_order": {"agree": 1, "disagree": 0}, "mean_difference": 1.4, "mean_absolute_difference_as_percent_of_the_mean_size": 19.2, "mean_absolute_difference_in_changes_between_members_as_percent_of_their_mean_size": 28.9}}}]}